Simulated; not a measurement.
{"formula": "BaSrCaWO6", "space_group": "F-43m", "property": "relaxed structure and formation energy", "method": {"name": "r²SCAN", "program": "dft", "known_error": "On oxides and halides in our tests, it missed measured formation enthalpies by 0.07 eV per atom and volumes by 1% on average. Its competing phases and elements may have used any of our builds. Put on one zero, their energies agreed within 0.13 meV per atom in nine of ten, but about one magnetic run in fifty ended in another state."}, "notes": ["A learned potential took the relaxation's first steps, and DFT finished it. No distortion of lower symmetry was looked for, except any that an order of spins or orbitals brings, so the crystal may be unstable against one.", "The values with spin–orbit coupling rest on a further run, with no atom moved. All the others leave it out.", "The hull is built from a list of measured and predicted phases of these elements, in the same method. Most of those were relaxed by a learned potential and then loosely by DFT, which in a few left the potential's cell as it was.", "In our tests the cohesive energies of 22 transition metals missed by 0.4 eV per atom on average, and a compound carries its elements' errors in proportion.", "In a wide-gap oxide of Ti, V, Nb, Ta, Mo or W, the gap in r²SCAN is typically 0 to 15% below the measured edge of absorption, by our tests."], "structure": {"cell": {"a": 8.336}, "sites": [["Ba", "4a", 0, 0, 0], ["Sr", "4b", 0.5, 0.5, 0.5], ["Ca", "4c", 0.25, 0.25, 0.25], ["W", "4d", 0.75, 0.75, 0.75], ["O", "24g", 0.52, 0.25, 0.25]], "relaxed_in": "r²SCAN", "before_relaxation": {"source": "a calculated one from the Materials Project", "space_group": "F-43m", "cell": {"a": 8.451}, "sites": [["Ba", "4a", 0, 0, 0], ["Sr", "4b", 0.5, 0.5, 0.5], ["Ca", "4c", 0.25, 0.25, 0.25], ["W", "4d", 0.75, 0.75, 0.75], ["O", "24g", 0.5189, 0.25, 0.25]]}}, "values": {"formation_energy_eV_per_atom": -3.027, "energy_above_hull_meV_per_atom": 38, "cohesive_energy_eV_per_atom": 6.12, "band_gap_eV": 3.27, "gap_is_direct": false, "least_direct_gap_eV": 3.33, "density_g_per_cm3": 6.25, "volume_Å3_per_atom": 14.48, "magnetic_order": "none", "formation_energy_with_spin_orbit_eV_per_atom": -3.022, "band_gap_with_spin_orbit_eV": 3.25, "least_direct_gap_with_spin_orbit_eV": 3.31, "dimensions_of_bonding": 3, "is_polar": false, "nearest_neighbours_Å": {"W–O": 1.92, "Ca–O": 2.25, "Ba–O": 2.95, "Sr–O": 2.95}, "neighbours": {"Ba": "12 O at 2.95 Å [BaO₁₂ cuboctahedron]", "Sr": "12 O at 2.95 Å [SrO₁₂ cuboctahedron]", "Ca": "6 O at 2.25 Å [CaO₆ octahedron]", "W": "6 O at 1.92 Å [WO₆ octahedron]", "O": "1 W at 1.92 Å, 1 Ca at 2.25 Å, 2 Sr at 2.95 Å and 2 Ba at 2.95 Å"}, "shortest_distances_of_other_pairs_Å": {"Ba–Ca": 3.61, "Ba–W": 3.61, "Sr–Ca": 3.61, "Sr–W": 3.61}, "lowest_mixture_of_other_formulas": [{"formula": "Ba2CaWO6", "space_group": "C2/m", "share_of_atoms": 0.5, "formation_energy_eV_per_atom": -3.073, "structure_is_from": "the Materials Project"}, {"formula": "Sr2CaWO6", "space_group": "P2_1/c", "share_of_atoms": 0.5, "formation_energy_eV_per_atom": -3.058, "structure_is_from": "the Materials Project"}], "energy_above_that_mixture_meV_per_atom": 38}, "notes_on_the_results": {"notes": ["Through its 12 O, Ba shares faces with 6 Sr, 4 Ca and 4 W, and corners with 12 Ba. Through its 12 O, Sr shares faces with 6 Ba, 4 Ca and 4 W, and corners with 12 Sr. Through its 6 O, Ca shares faces with 4 Ba and 4 Sr, and corners with 6 W. Through its 6 O, W shares faces with 4 Ba and 4 Sr, and corners with 6 Ca.", "The formation energy is relative to bcc Ba, fcc Sr (ferromagnetic in r²SCAN, unlike the real metal; the moments lower that metal by about 8 meV per Sr atom), fcc Ca, bcc W and O₂ molecules.", "Another structure of this formula, one from the Materials Project in space group Cm, lies 25 meV per atom below the crystal. That structure has a formation energy of −3.052 eV per atom and 14.4 Å³ per atom, and is listed with 10 atoms in its primitive cell. On its own mesh of k-points, that structure's gap is 3.5 eV in r²SCAN.", "No moments survive from a start with parallel spins.", "The band gap is indirect, from Γ to X. The least direct gap lies at X."]}, "run_times": {"relaxation_and_ground_state": ["The learned potential PET-MAD, first guess at the structure, which DFT may not use (10 atoms): 12 s on 4 vCPUs (AMD EPYC).", "r²SCAN single point, 3 runs (10 atoms): from 5 s (4×4×4 k-mesh) to 7 s (7×7×7 k-mesh) on 4 vCPUs (AMD EPYC), summing to 19 s.", "r²SCAN relaxation (10 atoms, 4×4×4 k-mesh, 5 steps): 8 s on 4 vCPUs (AMD EPYC).", "r²SCAN single point with band energies, 3 runs (10 atoms, 4×4×4 k-mesh): from 6 s (bands at 12 k-points) to 9 s (bands at 33 k-points) on 4 vCPUs (AMD EPYC), summing to 22 s.", "r²SCAN+SOC single point with band energies (10 atoms, 4×4×4 k-mesh, bands at 7 k-points): 10 s on 4 vCPUs (AMD EPYC).", "Together these used 4.7 vCPU-minutes."]}}